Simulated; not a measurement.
{"formula": "LaCo2Ni3", "space_group": "Pmma", "property": "plasma frequency and Fermi velocity", "method": {"name": "r²SCAN", "program": "The DFT code and BoltzTraP2 26.3.1", "known_error": "In our tests on 28 metals, its plasma frequencies missed the measured ones by 13% in the median and were mostly too high, most of all in the magnets Fe and FeSn, at 1.7 and 2.6 times the measured."}, "notes": ["BoltzTraP2 interpolated the bands from 531 irreducible k-points. The sums over the Fermi surface are at 300 K, without spin–orbit coupling. The plasma frequency is Drude's, unscreened. All electrons are taken to have one mean free path λ, which isn't calculated. Correlations that make electrons heavier are left out.", "These are the figures of the magnetic order that is given, and can change much with that order.", "The remaining notes are on the crystal's structure and ground state.", "r²SCAN puts the magnetic metals Cr, Fe and Co too low in energy beside many of their compounds, so one that has been made can seem unstable, most of all where that element is among its competing phases.", "r²SCAN can give a metal moments that are too large, or that the real one lacks, and can choose the wrong order."], "caution": "The crystal's structure or ground state is in some doubt; see the notes after the results.", "structure": {"cell": {"a": 8.65, "b": 3.959, "c": 5.039}, "sites": [["La", "2e", 0.25, 0, 0.2114], ["Co", "4i", 0.087, 0, 0.7062], ["Ni", "2b", 0, 0.5, 0], ["Ni", "2d", 0, 0.5, 0.5], ["Ni", "2f", 0.25, 0.5, 0.7409]], "relaxed_in": "r²SCAN", "starting_structure": "a calculated one from the Alexandria database"}, "values": {"plasma_frequency_eV": 3.27, "rms_fermi_velocity_1e5_m_per_s": 3.1, "resistivity_times_mean_free_path_1e-16_ohm_m2": 17.6, "lowest_plasma_frequency_eV": 3.04, "highest_plasma_frequency_eV": 3.66, "resistivity_times_mean_free_path_along_best_axis_1e-16_ohm_m2": 14.7, "resistivity_times_mean_free_path_along_worst_axis_1e-16_ohm_m2": 21.4, "spin_polarisation_of_current_percent": 52}, "ground_state": {"method": "r²SCAN", "program": "dft", "energy_above_hull_meV_per_atom": 93, "magnetic_order": "ferromagnetic"}, "notes_on_the_results": {"notes": ["The plasma frequency is 3.66 eV along b, 3.06 along a and 3.04 along c, with a root mean square of 3.27.", "The resistivity times λ is 14.7 × 10⁻¹⁶ Ω m² along b, 17.9 along c and 21.4 along a, with a harmonic mean of 17.6.", "The mean plasma frequency is 2.85 eV for the majority spin and 1.60 eV for the minority spin, which add in squares. In these sums the two spins have 0.16 and 0.45 states per eV and atom, with root-mean-square velocities of 5.30 and 1.76 × 10⁵ m/s. With one relaxation time, the current's spin polarisation is 52%, in favour of the majority spin.", "The remaining notes are on the crystal's structure and ground state.", "The crystal's relaxation began in space group P6/mmm with 6 atoms in the primitive cell, and didn't keep that symmetry.", "Another structure of this formula, one built by analogy with a form of LaNi₃Rh₂, in space group Cmmm, lies 42 meV per atom below the crystal."]}, "run_times": {"this_property": ["r²SCAN single point with band energies, 6 runs (12 atoms, 504 k-points, spin-polarised): from 41 s (bands at 90 k-points) to 80 s (bands at 320 k-points) on 16 vCPUs (Intel Xeon), summing to 5.6 min.", "BoltzTraP2, band interpolation and Boltzmann transport, 3 runs (12 atoms, 18 bands): from 7 s (90 irreducible k-points) to 8 s (531 irreducible k-points) on 4 vCPUs (Intel Xeon), summing to 22 s.", "Together these used 92 vCPU-minutes."]}}